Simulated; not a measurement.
{"formula": "AgI", "space_group": "F-43m", "property": "phonon spectrum", "method": {"name": "harmonic phonons by finite displacements in r²SCAN+rVV10", "program": "The DFT code for the forces and phonopy 4.13 for the interpolation, with our own scripts for the force constants and sums", "known_error": "In our tests of r²SCAN on insulators without moments, the highest optical frequency at Γ, without any longitudinal shift, was typically 1.3% from the measured one (91 crystals) and the entropy at 298 K 1.2% (62), with nine in ten within about 6 and 4%, but one soft polar mode was 30% too low."}, "notes": ["The force constants are from frozen waves at 11 distinct wavevectors, on a superlattice that is at least 22 Å across.", "The LO–TO splitting is from Born charges and ε∞ found by perturbation theory with r²SCAN.", "The optical frequencies at Γ are without the shift of the longitudinal modes.", "The sums over the modes are given whether or not the crystal survives to each temperature, and leave out anharmonicity and thermal expansion.", "An instability between the calculated wavevectors could be missed, as could a weak one to a uniform strain.", "The Debye temperature is that of a Debye spectrum with the same mean frequency, and can lie far from the usual one, which rests on the sound waves.", "The dispersion's lines are in the reciprocal axes of the conventional cell, and run from Γ up to the wave that doubles the primitive cell. A point with * is interpolated, which is least sure for the lowest branches, and can make a real mode imaginary. At ζ = 0 the longitudinal modes have their shift for that direction.", "The values leave out spin–orbit coupling.", "The remaining notes are on the crystal's structure and ground state.", "A real form can lie above another if it is made at high pressure or temperature. DFT can also misrank two forms, as r²SCAN puts rutile above anatase, and hcp Co above bcc.", "r²SCAN+rVV10 puts Cu's and Ag's filled d levels too high, so such a compound's gap is typically 1 to 2 eV too narrow, and can close.", "With spin–orbit coupling a gap in r²SCAN+rVV10 is usually too narrow, so it needn't be nearer the real one than the gap without."], "values": {"has_imaginary_modes": false, "highest_frequency_cm-1": 125, "optical_frequencies_at_gamma_cm-1": [104, 104, 104], "highest_longitudinal_frequency_at_gamma_cm-1": 120, "frequencies_at_zone_boundary_cm-1": {"L": [13, 13, 74, 112, 112, 122], "X": [16, 16, 90, 110, 121, 121]}, "dispersion_cm-1": {"(ζ, 0, 0)": {"ζ = 0": [0, 0, 0, 104, 104, 120], "ζ = 1/4*": [11, 11, 31, 107, 107, 119], "ζ = 1/2": [18, 18, 59, 113, 113, 118], "ζ = 3/4*": [17, 17, 80, 114, 118, 118], "ζ = 1": [16, 16, 90, 110, 121, 121]}, "(ζ, ζ, 0)": {"ζ = 0": [0, 0, 0, 104, 104, 120], "ζ = 1/4": [10, 18, 44, 106, 109, 120], "ζ = 1/2": [16, 28, 72, 112, 114, 122], "ζ = 3/4": [17, 27, 86, 109, 118, 124], "ζ = 1": [16, 16, 90, 110, 121, 121]}, "(ζ, ζ, ζ)": {"ζ = 0": [0, 0, 0, 104, 104, 120], "ζ = 1/8*": [8, 8, 30, 105, 105, 120], "ζ = 1/4*": [13, 13, 54, 108, 108, 121], "ζ = 3/8*": [14, 14, 69, 111, 111, 121], "ζ = 1/2": [13, 13, 74, 112, 112, 122]}}, "density_of_states": {"bin_width_cm-1": 10, "percent_of_modes": [1, 18, 15, 0, 1, 1, 3, 6, 5, 0, 8, 28, 15]}, "mean_frequency_cm-1": 77, "mean_frequency_by_element_cm-1": {"Ag": 68, "I": 85}, "debye_temperature_of_the_mean_frequency_K": 147, "widest_gap_cm-1": 14, "branch_groups": [{"branches": 3, "range_cm-1": [0, 90], "kinetic_energy_percent": {"Ag": 64, "I": 36}}, {"branches": 3, "range_cm-1": [104, 125], "kinetic_energy_percent": {"I": 64, "Ag": 36}}], "zero_point_energy_meV_per_atom": 14.2, "vibrational_free_energy_meV_per_atom": {"50 K": 10, "100 K": -3, "200 K": -44, "298 K": -97, "600 K": -304, "1000 K": -639}, "vibrational_entropy_J_per_K_mol_atoms": {"50 K": 17.2, "100 K": 30.7, "200 K": 46.9, "298 K": 56.6, "600 K": 73.9, "1000 K": 86.6}, "isochoric_heat_capacity_J_per_K_mol_atoms": {"50 K": 16.3, "100 K": 22.0, "200 K": 24.1, "298 K": 24.6, "600 K": 24.9, "1000 K": 24.9}, "isochoric_specific_heat_at_298_K_J_per_g_K": 0.209, "mean_on_site_force_constant_N_per_m": {"Ag": 41, "I": 68}, "rms_displacement_along_one_axis_at_298_K_Å": {"Ag": 0.292, "I": 0.24}, "rms_displacement_along_one_axis_at_0_K_Å": {"Ag": 0.065, "I": 0.054}}, "measured": ["Measured: Debye temperature 134 K (zincblende).", "Measured: heat capacity 54.4 J/(mol K) (zincblende, 300 K).", "Measured on AgI (P63mc): highest zone-centre phonon 112 cm⁻¹ (nanostructure, Raman scattering).", "Measured on AgI (phase not stated): standard entropy 115 J/(mol K), or 57.5 J/(K·mol of atoms) (298 K).", "Measured on AgI (phase not stated): standard entropy 114 J/(mol K) (298 K).", "Measured on AgI (β, P63mc): zone-centre LO phonon 124 cm⁻¹ (single crystal, 80 K, A1, Raman).", "Measured on AgI (β, wurtzite, P63mc): zone-centre LO phonon 124 cm⁻¹ (single crystal, E1)."], "structure": {"cell": {"a": 6.518}, "sites": [["Ag", "4a", 0, 0, 0], ["I", "4c", 0.25, 0.25, 0.25]], "relaxed_in": "r²SCAN+rVV10", "starting_structure": "a measured one from the Crystallography Open Database"}, "ground_state": {"method": "r²SCAN+rVV10", "program": "dft", "energy_above_hull_meV_per_atom": 22, "magnetic_order": "none"}, "notes_on_the_results": {"notes": ["The zone's boundary is listed only where a wave doubles the cell. The softest mode there has 55% of its kinetic energy on Ag and 45% on I, and moves the atoms mostly across the wavevector. Ag moves furthest.", "The remaining notes are on the crystal's structure and ground state.", "The crystal lies 22 meV per atom above another structure of this formula, one from the Materials Project in space group P6_3mc."]}, "run_times": {"this_property": ["r²SCAN+rVV10 single point, 6 runs: from 9 s (2 atoms, 8×8×8 k-mesh) to 26 s (4 atoms, 256 k-points) on 4 vCPUs (AMD EPYC), summing to 1.9 min.", "r²SCAN+rVV10 single point, 18 runs: from 9 s (8 atoms, 128 k-points) to 34 s (16 atoms, 64 k-points) on 16 vCPUs, summing to 6.9 min.", "r²SCAN DFPT permittivity and Born charges with their ground state (2 atoms, 6×6×6 k-mesh, 8×8×8 k-mesh for the density and further k-points of its own for the field's response): 17 s on 4 vCPUs (AMD EPYC).", "phonopy, phonon spectrum and thermal properties from given force constants (2 atoms): 2 s on 4 vCPUs (AMD EPYC).", "phonopy, phonon density of states from given force constants (2 atoms): 3 s on 4 vCPUs (AMD EPYC).", "phonopy, phonon dispersion from given force constants (2 atoms): 2 s on 4 vCPUs (AMD EPYC).", "Together these used 2.0 vCPU-hours."]}}